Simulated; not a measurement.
{"material": "amorphous Ge₂₆Sb₁₃Te₅₅S₆", "family": "selector and phase-change alloys", "design": {"base": "Te", "second": "Sb", "second_percent": 13, "third": "Ge", "third_percent": 26, "fourth": "S", "fourth_percent": 6}, "nominal_atomic_percent": {"Ge": 26.0, "S": 6.0, "Sb": 13.0, "Te": 55.0}, "method": "One cell of this glass, which learned potentials quenched from the melt and DFT then relaxed. One cell's values scatter about the glass's. The melts were cooled under a load, which was chosen to bring six trial glasses near their measured densities. So fast a quench leaves more disorder than a real glass has, and the composition may really crystallise or unmix. The cells were relaxed in r²SCAN+rVV10 at one k-point, without spin, first by VASP and then more tightly by our DFT code, which moved this cell's atoms by up to 0.33 Å. The density, the neighbours, the spectrum and HSE06's levels are our DFT code's, of the cells as it left them. The moduli, the formation energy and any dielectric constant are VASP's, of the cells as VASP had left them. A cell counts as relaxed if no force is over 0.15 eV/Å. A learned potential proposes how the ions follow a strain or a field, and directions in which it slides are pinned. That can leave one cell's modulus a fifth too high. The moduli are Voigt's averages, an upper bound. Neighbours are counted within 0.4 Å of the sum of their covalent radii but not across four-membered rings, and their means are over the atoms. The mean bond length averages each kind of bond's median. The formation energy is from the elements' crystals and molecules, whose runs had their own cutoff and k-meshes, with no correction. The electrons' responses are plain r²SCAN's. The spectrum is our DFT code's, of independent electrons on a 2×2×2 mesh, with the empty bands raised by HSE06's shift. Tauc's line is fitted where α is 100,000 to 400,000 per cm. The index is at 1550 nm, from that spectrum alone. The index leaves out the defects' absorption, below the Tauc gap or under 0.25 eV in r²SCAN. A nearly gapless cell's index can be a fifth from the others'. In plain r²SCAN this cell's gap is 0.41 eV at Γ, but 0.13 eV on the spectrum's mesh, so a gap at Γ overstates its band gap.", "check_against_measurements": {"summary": "Against measurements on chalcogenide films and glasses, this method's mean error, and its root-mean-square error in a change, were: density 3% low and 4% (32 cases, and 1 with no value); Young's modulus 14% low and 20% (32 cases); index 7% high and 11% (18 cases); dielectric constant κ 4% high and 24% (8 cases, and 2 with no value); Tauc gap 22% low and 29% (27 cases). Over amorphous materials of all sorts, they were 1% high and 2% for 50 bond lengths, and 1% high and 13% for 53 coordination numbers. Between like materials the Tauc gap did no better than predicting no change. There were too few cases to judge dielectric constant κ. No formation energy or thermal conductivity was compared. The check didn't have our DFT code's relaxation, spectra and levels, so the errors with those are untested.", "properties": {"density": {"bar": "met", "least_change_taken_as_resolved": "10%"}, "Young's modulus": {"bar": "missed, with an error in a change of 20%, against a bar of 13% and 44% for predicting no change", "least_change_taken_as_resolved": "22%"}, "refractive index": {"bar": "missed, with an error in a change of 11%, against a bar of 3.5% and 22% for predicting no change", "least_change_taken_as_resolved": "13%"}, "mean bond length": {"bar": "missed, with an error in a change of 2.7% among films, against a bar of 2% and 22% for predicting no change", "least_change_taken_as_resolved": "4%"}, "mean coordination number": {"bar": "missed, with an error in a change of 13% (15% among films), against a bar of 10% and 69% for predicting no change", "least_change_taken_as_resolved": "17%"}}, "failed": {"Tauc gap, between like materials": "an error in a change of 29%, against a bar of 9% and 24% for predicting no change"}}, "atoms_in_the_cell": {"Ge": 27, "S": 6, "Sb": 14, "Te": 57}, "density_g_per_cm3": 5.463, "youngs_modulus_gpa": null, "mean_coordination": 2.808, "mean_bond_length_angstrom": 2.741, "formation_energy_ev_per_atom": 0.02, "refractive_index": 4.553, "tauc_gap_ev": 0.542, "bulk_modulus_gpa": null, "shear_modulus_gpa": null, "hse06_gap_between_levels_at_gamma_ev": 0.644, "failures": ["It gave no response to a field. As VASP had left it, its gap in r²SCAN is under 0.25 eV, which is too narrow for a finite field."], "structure_from_the_learned_potential": {"cubic_cell_side_angstrom": 14.905, "positions_angstrom": {"Ge": [[6.579, 6.252, 10.913], [11.509, 3.544, 8.249], [2.241, 7.484, 10.066], [10.42, 12.337, 5.363], [4.524, 10.073, 12.514], [6.773, 4.246, 7.634], [2.498, 0.142, 8.334], [5.779, 8.222, 7.832], [0.359, 0.449, 12.986], [4.583, 13.609, 1.191], [2.666, 0.187, 14.181], [5.682, 14.576, 10.68], [3.863, 9.517, 2.792], [6.377, 4.054, 3.734], [12.241, 13.62, 2.353], [7.061, 11.975, 3.66], [8.797, 8.624, 4.492], [0.965, 8.284, 5.47], [11.523, 6.916, 13.277], [13.532, 6.575, 1.511], [6.526, 10.688, 11.149], [11.035, 0.12, 13.728], [4.068, 2.973, 10.02], [9.592, 12.325, 10.373], [2.421, 4.94, 14.799], [5.005, 8.124, 1.006], [0.738, 8.189, 13.55]], "S": [[9.488, 1.556, 14.466], [0.523, 14.008, 8.189], [10.738, 14.474, 3.814], [0.432, 1.692, 11.059], [2.812, 11.486, 12.831], [7.152, 7.94, 1.902]], "Sb": [[8.375, 1.944, 12.208], [0.696, 12.196, 3.68], [5.381, 2.541, 0.47], [3.679, 11.025, 6.416], [14.086, 4.925, 5.556], [8.26, 9.61, 0.391], [7.907, 0.749, 4.154], [1.534, 11.611, 10.721], [9.992, 4.573, 4.79], [8.67, 5.613, 0.314], [12.276, 0.977, 5.658], [13.094, 11.333, 8.906], [14.279, 0.45, 2.015], [13.843, 0.251, 9.738]], "Te": [[13.908, 2.613, 7.676], [1.294, 4.95, 10.684], [13.6, 7.602, 4.108], [3.76, 9.724, 8.968], [6.307, 12.471, 9.292], [4.096, 12.104, 3.475], [12.365, 3.161, 3.687], [3.737, 7.599, 12.516], [10.601, 14.775, 11.176], [0.211, 14.846, 4.751], [3.103, 14.669, 10.863], [11.468, 10.538, 11.039], [13.168, 1.58, 14.127], [11.148, 12.798, 0.116], [12.88, 11.325, 3.431], [4.709, 4.948, 1.93], [6.494, 0.002, 13.122], [6.93, 4.266, 13.354], [0.577, 3.842, 1.625], [4.024, 13.92, 6.62], [7.8, 13.348, 5.907], [1.562, 9.875, 1.594], [12.928, 8.688, 14.606], [0.765, 6.658, 7.469], [9.749, 1.982, 7.11], [0.661, 13.176, 0.786], [0.099, 9.023, 10.918], [14.251, 13.063, 12.046], [3.241, 0.943, 1.916], [5.534, 10.635, 0.004], [8.455, 3.29, 2.341], [11.444, 5.852, 7.046], [6.641, 10.11, 6.04], [11.524, 13.432, 7.773], [9.836, 9.756, 6.828], [2.619, 2.642, 7.736], [6.475, 1.684, 9.277], [1.337, 7.092, 1.595], [3.518, 8.047, 4.962], [7.069, 5.908, 5.446], [11.248, 4.617, 14.467], [3.403, 2.773, 13.352], [8.53, 5.526, 9.167], [0.712, 10.786, 6.38], [8.319, 11.695, 12.716], [0.216, 5.464, 13.165], [1.622, 3.925, 4.187], [12.564, 9.257, 7.111], [11.537, 3.768, 10.896], [7.592, 8.68, 9.818], [4.69, 5.489, 8.967], [5.458, 1.932, 4.925], [9.014, 7.699, 13.087], [9.522, 10.786, 2.969], [12.149, 6.508, 10.758], [7.251, 14.1, 1.815], [10.587, 6.856, 3.146]]}}, "structure_relaxed_by_dft": {"cubic_cell_side_angstrom": 15.013, "positions_angstrom": {"Ge": [[6.124, 5.919, 10.772], [11.622, 3.57, 8.255], [2.221, 7.93, 10.483], [10.508, 12.242, 5.687], [4.6, 10.273, 12.646], [6.758, 4.114, 7.599], [2.455, 0.055, 8.39], [5.757, 8.084, 7.752], [0.492, 0.516, 12.979], [4.681, 13.72, 1.322], [2.606, 14.875, 14.602], [5.73, 14.586, 10.729], [4.122, 9.266, 2.867], [6.481, 4.052, 3.735], [12.327, 13.81, 2.32], [7.403, 12.386, 3.661], [8.701, 8.833, 4.896], [0.899, 8.51, 5.216], [11.529, 6.934, 13.341], [13.625, 6.651, 1.422], [6.625, 10.595, 11.188], [11.099, 0.111, 13.795], [4.035, 2.944, 9.907], [9.723, 12.314, 10.422], [2.557, 4.967, 14.8], [5.217, 8.001, 0.929], [0.697, 8.226, 13.773]], "S": [[9.565, 1.583, 14.506], [0.418, 14.188, 8.319], [10.86, 14.584, 3.865], [0.534, 1.904, 11.108], [2.856, 11.653, 13.024], [7.356, 7.879, 1.795]], "Sb": [[8.412, 1.921, 12.296], [0.762, 12.451, 3.882], [5.441, 2.549, 0.494], [3.583, 11.059, 6.46], [14.143, 5.17, 5.513], [8.472, 9.558, 0.205], [8.077, 0.881, 4.42], [1.65, 11.953, 10.869], [10.088, 4.586, 4.907], [8.816, 5.533, 0.381], [12.3, 0.982, 5.539], [13.252, 11.374, 8.965], [14.313, 0.59, 1.956], [13.977, 0.609, 9.767]], "Te": [[14.05, 2.774, 7.63], [1.442, 5.402, 10.57], [13.349, 7.728, 3.95], [3.857, 9.651, 9.055], [6.287, 12.406, 9.364], [4.749, 11.886, 3.574], [12.423, 3.154, 3.641], [3.718, 7.782, 12.719], [10.674, 14.842, 11.255], [0.14, 0.076, 4.731], [3.13, 14.782, 10.938], [11.667, 10.649, 11.187], [13.285, 1.522, 14.161], [11.11, 12.936, 0.158], [13.166, 11.507, 3.285], [4.749, 4.942, 1.978], [6.57, 14.948, 13.174], [7.024, 4.257, 13.569], [0.652, 3.927, 1.525], [3.934, 13.926, 6.63], [7.91, 13.406, 6.046], [1.824, 10.028, 1.808], [12.946, 8.743, 14.634], [0.545, 6.972, 7.338], [9.725, 2.118, 6.953], [0.577, 13.38, 0.725], [0.069, 9.33, 11.026], [14.388, 13.276, 11.995], [3.309, 0.902, 2.078], [5.76, 10.587, 0.024], [8.622, 3.238, 2.423], [11.377, 5.925, 7.144], [6.636, 10.278, 6.439], [11.592, 13.487, 7.939], [9.875, 9.868, 7.202], [2.601, 2.498, 7.642], [6.397, 1.566, 9.199], [1.313, 7.289, 1.455], [3.548, 8.016, 5.096], [7.176, 5.852, 5.529], [11.403, 4.633, 14.521], [3.496, 2.764, 13.495], [8.377, 5.395, 9.313], [0.679, 10.996, 6.435], [8.415, 11.639, 12.772], [0.363, 5.484, 13.153], [1.553, 4.346, 4.103], [12.572, 9.107, 7.416], [11.626, 3.738, 10.907], [7.414, 8.249, 9.957], [4.507, 5.354, 8.564], [5.57, 1.947, 5.05], [8.95, 7.566, 13.162], [9.406, 10.84, 3.109], [12.152, 6.517, 10.841], [7.349, 14.351, 1.904], [10.582, 7.105, 3.345]]}}, "structure_as_vasp_had_left_it": {"cubic_cell_side_angstrom": 15.026, "positions_angstrom": {"Ge": [[6.151, 5.96, 10.775], [11.6, 3.547, 8.314], [2.296, 7.928, 10.533], [10.541, 12.288, 5.625], [4.612, 10.297, 12.667], [6.776, 4.108, 7.609], [2.463, 0.083, 8.384], [5.806, 8.073, 7.79], [0.458, 0.525, 12.993], [4.635, 13.762, 1.358], [2.611, 14.953, 14.59], [5.717, 14.594, 10.684], [4.001, 9.45, 2.805], [6.51, 4.008, 3.717], [12.343, 13.828, 2.336], [7.346, 12.091, 3.649], [8.912, 8.877, 4.802], [0.887, 8.486, 5.212], [11.422, 6.941, 13.434], [13.642, 6.627, 1.419], [6.648, 10.625, 11.22], [11.112, 0.125, 13.807], [4.06, 2.949, 9.904], [9.738, 12.319, 10.421], [2.553, 4.977, 14.808], [5.227, 8.163, 0.972], [0.675, 8.221, 13.782]], "S": [[9.533, 1.565, 14.483], [0.441, 14.189, 8.294], [10.876, 14.561, 3.912], [0.503, 1.887, 11.107], [2.885, 11.711, 13.009], [7.325, 8.109, 1.961]], "Sb": [[8.427, 1.884, 12.247], [0.783, 12.488, 3.863], [5.443, 2.523, 0.448], [3.65, 11.069, 6.445], [14.151, 5.153, 5.534], [8.473, 9.66, 0.312], [8.03, 0.748, 4.35], [1.662, 11.976, 10.858], [10.081, 4.512, 4.976], [8.645, 5.522, 0.452], [12.327, 0.976, 5.597], [13.294, 11.395, 8.972], [14.305, 0.631, 1.982], [13.976, 0.551, 9.756]], "Te": [[14.038, 2.781, 7.679], [1.484, 5.4, 10.584], [13.366, 7.726, 3.955], [3.892, 9.653, 9.076], [6.244, 12.37, 9.35], [4.443, 12.02, 3.605], [12.447, 3.13, 3.664], [3.728, 7.804, 12.816], [10.735, 14.838, 11.258], [0.168, 0.09, 4.743], [3.128, 14.847, 10.934], [11.678, 10.634, 11.168], [13.28, 1.57, 14.193], [11.172, 12.952, 0.143], [13.184, 11.516, 3.275], [4.839, 4.954, 1.931], [6.554, 14.943, 13.133], [7.038, 4.215, 13.509], [0.681, 3.912, 1.545], [4.008, 13.961, 6.684], [7.873, 13.33, 5.983], [1.668, 10.039, 1.735], [12.922, 8.728, 14.668], [0.564, 6.959, 7.343], [9.763, 2.046, 7.025], [0.594, 13.437, 0.744], [0.124, 9.341, 11.013], [14.392, 13.276, 11.997], [3.299, 0.975, 2.064], [5.754, 10.717, 0.026], [8.675, 3.211, 2.433], [11.389, 5.906, 7.182], [6.661, 10.183, 6.202], [11.643, 13.512, 7.952], [9.974, 9.818, 7.157], [2.605, 2.53, 7.641], [6.414, 1.546, 9.142], [1.293, 7.281, 1.447], [3.543, 8.132, 5.043], [7.205, 5.823, 5.513], [11.255, 4.673, 14.69], [3.472, 2.777, 13.484], [8.389, 5.41, 9.306], [0.715, 10.98, 6.394], [8.451, 11.671, 12.78], [0.354, 5.472, 13.154], [1.582, 4.385, 4.124], [12.678, 9.093, 7.406], [11.623, 3.702, 10.973], [7.458, 8.314, 9.984], [4.526, 5.379, 8.545], [5.556, 1.919, 5.012], [8.864, 7.644, 13.268], [9.742, 10.826, 3.104], [12.084, 6.499, 10.943], [7.336, 14.236, 1.922], [10.55, 7.037, 3.433]]}}, "notes_on_the_results": {"why_null": "Values of youngs_modulus_gpa, bulk_modulus_gpa and shear_modulus_gpa that aren't known to be sound are left out."}, "run_times": ["melt and quench on a learned NEP in LAMMPS, and an anneal on PET-MAD-S 1.6, 6 runs (96 to 104 atoms): 1,184 to 1,443 s each on 4 vCPUs (AMD EPYC).", "r²SCAN+rVV10 relaxation in our DFT code, 6 runs (96 to 104 atoms): 100 to 283 s each on 8 vCPUs (AMD EPYC, Intel Xeon).", "r²SCAN optical spectrum and HSE06 levels in our DFT code, 6 runs (96 to 104 atoms): 128 to 231 s each on 16 vCPUs (AMD EPYC, Intel Xeon)."]}